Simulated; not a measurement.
{"what": "Decomposition of O2 in the gas", "formula": "O2", "about": "The first step by which one uncharged molecule falls into two, in the gas, which competes with atomic layer deposition. Routes of several steps, chains of radicals, reactions between molecules and those on surfaces weren't searched, and any of them can be far faster. The molecule is a precursor, a co-reactant or a possible by-product of a cycle that deposits a conductor, and may never have been made. Formulas show which atoms are joined, and no multiple bonds.", "method": {"program": "The DFT code, in Gaussian basis sets, with all electrons and scalar relativity (X2C), but for the values that are marked as in plane waves.", "search": "The learned potential OrbMol-v2 searched each species' shapes, conformers and spins. It also ranked the breaking of every bond outside a ring, and the usual eliminations, in which an atom or group moves through a ring of up to six to another that then leaves. It sought the saddles of up to six with low products. DFT followed the loss of each ligand from a metal, and what the potential found likeliest of the rest. Retro-ene steps, those that break two bonds of a ring, and most within one alkyl group weren't searched.", "structures": "The lowest few forms of each low spin, and the saddles, were relaxed in PBE0-D3(BJ), which also gave the harmonic vibrations. That used x2c-TZVPPall on C and H, and the energies' basis on other atoms.", "energies": "Single points on those structures, each with a search for lower electronic states, in x2c-TZVPPall (quadruple zeta from K on) with added diffuse functions, and with no counterpoise correction. Open shells are unrestricted, and so is a singlet where that lowers it. Each species has the spin that is lowest in ωB97M-V, which is the main method, and a saddle has the molecule's. ωB97M(2) is a double hybrid, which can fail badly for a partly filled d shell.", "CCSD(T)": "On restricted Hartree–Fock orbitals, in x2c-TZVPPall, plus MP2's change on going to x2c-QZVPPall with added diffuse functions. Hf to Hg instead have cc-pwCVTZ-PP and cc-pwCVQZ-PP, with core potentials. The valence is correlated, with any shells just under it. It isn't extrapolated to a complete basis.", "plane_waves": "Four functionals that are used on metals' surfaces are shown for comparison, and enter no rate. They are PAW single points on the same structures and spins, with 10 Å or more between periodic images, and cutoffs centred on 510 or 570 eV. RPBE has no dispersion, and optB88-vdW is close kin to rev-vdW-DF2, so their agreement shows little.", "thermal_terms": "An ideal gas of rigid rotors with unscaled harmonic vibrations, in one conformer. The entropy of modes under about 100 cm⁻¹ is damped by Grimme's formula. All the methods share these terms, and the spin–orbit shift.", "charges_and_bond_orders": "Intrinsic charges come from the DFT code's own form of intrinsic atomic orbitals, and bond orders are Wiberg–Mayer indices in similar orbitals.", "rates": "A channel with a saddle has transition-state theory's rate, with no tunnelling. One without is a rough ceiling, as no path was calculated: the equilibrium constant, times the rate at which its products would rejoin at every collision of hard spheres 5 Å across. That ceiling and kT/h cap every channel. A barrier to rejoining, a change of spin or the need to line up can make the real rate lower by powers of ten. Each is then slowed to 100 Pa of N2 by Lindemann and Hinshelwood's formula, with strong collisions and harmonic states. They're forward rates alone, and an error of 10 kJ/mol changes one 8-fold at 300 °C. The shared entropies' error can be tenfold too, and isn't in the spread."}, "check_against_measurements": "On 36 measured main-group bond enthalpies (nearly all to H, halogens or alkyls, and none of them to Ga or In), ωB97M-V is off by a mean of 10 kJ/mol (3.1%), and passes the marks that were set beforehand. Those had too few cases like this molecule's fastest channel to check it. Against 5 measured rates of silanes' and aluminium alkyls' eliminations at high pressure, the rates were off by a mean factor of 18.1 in ωB97M-V, 19.8 in PBE0-D3(BJ) and 86.0 in r²SCAN-D4. As free-energy barriers, in ωB97M-V, 8 differences between them of over 0.2 eV (0.68 on average) were 29% off, and 100% had the right sign. So ωB97M-V missed our pass mark (tenfold, with differences under 50% off and 85% right in sign). No transition metal's rate was checked, nor the slowing at low pressure.", "searched": {"starts_of_the_molecule": 14, "channels_ranked_by_the_learned_potential": 1, "saddles_sought": 0, "saddles_that_it_found": 0}, "doubts": ["Some of these results are doubtful; see the notes after them."], "channels": [{"reaction": "O2 → 2 O", "how": "a covalent bond breaks", "products_less_the_molecule": {"enthalpy_at_298_K_kJ_per_mol": {"ωB97M-V": 505.9, "PBE0-D3(BJ)": 512.8, "r²SCAN-D4": 533.7, "ωB97M(2)": 502.3, "CCSD(T)": 483.2}, "agreement": "They agree on its sign, and span 50 kJ/mol, or 10% of ωB97M-V's.", "the_same_in_plane_waves": {"rev-vdW-DF2": 585.4, "r²SCAN+rVV10": 538.8, "optB88-vdW": 564.8, "RPBE": 549.2}, "spin–orbit_shift_within_those_kJ_per_mol (only degenerate radicals' and atoms' first-order lowering)": -1.8, "PBE0-D3(BJ)_entropy_at_298_K_and_1_bar_J_per_mol_K": 117}, "ceiling_on_the_forward_rate_at_300_°C": {"log10_per_s_in_100_Pa_of_N2": {"ωB97M-V": -38.7, "PBE0-D3(BJ)": -39.3, "r²SCAN-D4": -41.3, "ωB97M(2)": -38.4, "CCSD(T)": -36.7}, "in_ωB97M-V": {"at_high_pressure": {"log10_per_s": -30.1, "Arrhenius_energy_kJ_per_mol": 507, "log10_of_the_prefactor_per_s": 16.1}, "log10_of_the_share_of_10_Pa_of_this_reactant_that_this_step_alone_would_split_at_equilibrium": -18.2}}}], "these_channels_together": {"conditions": "10 Pa of the vapour in 100 Pa of N2. In ωB97M-V at 300 °C the fastest is O2 → 2 O, which has only a ceiling. It's for single molecules, with no oligomer counted.", "fastest_of_them_at_300_°C": "the same in every method", "log10_of_the_ceiling_on_the_forward_rate_per_s": {"100 °C": {"ωB97M-V": -63.1, "PBE0-D3(BJ)": -64.1, "r²SCAN-D4": -67.0, "ωB97M(2)": -62.6, "CCSD(T)": -59.9}, "200 °C": {"ωB97M-V": -48.3, "PBE0-D3(BJ)": -49.1, "r²SCAN-D4": -51.4, "ωB97M(2)": -47.9, "CCSD(T)": -45.8}, "300 °C": {"ωB97M-V": -38.7, "PBE0-D3(BJ)": -39.3, "r²SCAN-D4": -41.3, "ωB97M(2)": -38.4, "CCSD(T)": -36.7}, "400 °C": {"ωB97M-V": -32.0, "PBE0-D3(BJ)": -32.5, "r²SCAN-D4": -34.1, "ωB97M(2)": -31.7, "CCSD(T)": -30.2}}, "spread_across_methods_in_powers_of_ten": {"100 °C": 7.1, "200 °C": 5.6, "300 °C": 4.6, "400 °C": 3.9}, "°C_at_which_the_ceiling_on_the_forward_rate_reaches_0.01_per_s": {"ωB97M-V": "over 800", "PBE0-D3(BJ)": "over 800", "r²SCAN-D4": "over 800", "ωB97M(2)": "over 800", "CCSD(T)": "over 800"}, "°C_at_which_O2 → 2 O_alone_would_split_1%_of_10_Pa_of_its_reactant_at_equilibrium": {"ωB97M-V": "over 800", "PBE0-D3(BJ)": "over 800", "r²SCAN-D4": "over 800", "ωB97M(2)": "over 800", "CCSD(T)": "over 800"}}, "species": [{"species": "O2", "spin_in_ωB97M-V": "triplet", "in_PBE0-D3(BJ)": {"bond_lengths_Å": {"O–O": [1.19]}, "dipole_moment_D": 0.0, "highest_filled_level_eV": -8.87, "orbital_gap_eV": 6.1, "zero_point_energy_kJ_per_mol": 10.2, "entropy_at_298_K_J_per_mol_K": 205, "atoms_Å": "O 0.000 0.000 0.000; O -1.180 0.009 -0.171"}}, {"species": "O", "spin_in_ωB97M-V": "triplet", "other_low_spins'_electronic_energies_over_it_kJ_per_mol": {"broken-symmetry singlet": {"ωB97M-V": 85.8, "PBE0-D3(BJ)": 72.3, "r²SCAN-D4": 61.5, "ωB97M(2)": 87.5}}}], "relaxed_again_in_plane_waves": {"method": "From the same search, relaxed in rev-vdW-DF2 with the spin held, and with vibrations by finite differences. Its entropy is harmonic, at 1 bar, with softer modes raised to 50 cm⁻¹.", "species": [{"species": "O2", "in_rev-vdW-DF2": {"spin": "triplet", "entropy_at_298_K_J_per_mol_K": 205, "wavenumbers_cm⁻¹_(imaginary_as_negative)": "1541"}}]}, "notes_on_the_results": {"doubts": ["The DFT code warned of O2 in CCSD(T) (reference not lowest), so that method's value is less sure."]}, "run_times": ["search over shapes, conformers and spins, with the learned potential OrbMol-v2 (2 atoms): 13 s on 4 vCPUs (AMD EPYC).", "rev-vdW-DF2 relaxations and vibrations in plane waves, in the DFT code (2 atoms): 94 s on 8 vCPUs (AMD EPYC).", "single points in four functionals in plane waves, in the DFT code, 3 runs (1 to 2 atoms): 51 to 57 s each on 8 vCPUs (AMD EPYC).", "PBE0-D3(BJ) relaxations and vibrations, in the DFT code, 2 runs (1 to 2 atoms): 7 to 8 s each on 4 vCPUs (AMD EPYC).", "single points in four functionals, with PBE0's charges and bond orders, in the DFT code, 3 runs (1 to 2 atoms): 4 to 7 s each on 4 vCPUs (AMD EPYC).", "survey of the ways to fall apart, with the learned potential OrbMol-v2 (2 atoms): 13 s on 4 vCPUs (AMD EPYC).", "CCSD(T) in a triple-zeta basis, and MP2 in a quadruple-zeta one, in the DFT code, 3 runs (1 to 2 atoms): 3 to 12 s each on 4 vCPUs (AMD EPYC, Intel Xeon)."]}